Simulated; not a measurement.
{"formula": "ScNi4Zn8", "space_group": "I4/mmm", "property": "plasma frequency and Fermi velocity", "method": {"name": "r²SCAN", "program": "The DFT code and BoltzTraP2 26.3.1", "known_error": "In our tests on 28 metals, its plasma frequencies missed the measured ones by 13% in the median and were mostly too high, most of all in the magnets Fe and FeSn, at 1.7 and 2.6 times the measured."}, "notes": ["BoltzTraP2 interpolated the bands from 780 irreducible k-points. The sums over the Fermi surface are at 300 K, without spin–orbit coupling. The plasma frequency is Drude's, unscreened. All electrons are taken to have one mean free path λ, which isn't calculated. Correlations that make electrons heavier are left out."], "values": {"plasma_frequency_eV": 5.05, "rms_fermi_velocity_1e5_m_per_s": 5.2, "resistivity_times_mean_free_path_1e-16_ohm_m2": 10.5, "lowest_plasma_frequency_eV": 4.05, "highest_plasma_frequency_eV": 5.48, "resistivity_times_mean_free_path_along_best_axis_1e-16_ohm_m2": 9.19, "resistivity_times_mean_free_path_along_worst_axis_1e-16_ohm_m2": 14.9}, "structure": {"cell": {"a": 8.35, "c": 4.973}, "sites": [["Sc", "2a", 0, 0, 0], ["Ni", "8f", 0.25, 0.25, 0.25], ["Zn", "8i", 0.3381, 0, 0], ["Zn", "8j", 0.2801, 0.5, 0]], "relaxed_in": "r²SCAN", "starting_structure": "a calculated one from the Alexandria database"}, "ground_state": {"method": "r²SCAN", "program": "dft", "energy_above_hull_meV_per_atom": 0, "magnetic_order": "none"}, "notes_on_the_results": {"notes": ["The plasma frequency is 5.48 eV in the ab plane and 4.05 along c, with a root mean square of 5.05. On their own k-mesh, these sums have 0.48 states per eV and atom at the Fermi level.", "The resistivity times λ is 9.19 × 10⁻¹⁶ Ω m² in the ab plane and 14.9 along c, with a harmonic mean of 10.5."]}, "run_times": {"this_property": ["r²SCAN single point with band energies (13 atoms, 256 k-points, bands at 60 k-points): 25 s on 4 vCPUs (AMD EPYC).", "r²SCAN single point with band energies, 6 runs (13 atoms, 256 k-points): from 12 s (bands at 120 k-points) to 33 s (bands at 780 k-points) on 16 vCPUs (AMD EPYC), summing to 2.1 min.", "BoltzTraP2, band interpolation and Boltzmann transport, 4 runs (13 atoms, 7 bands): from 4 s (60 irreducible k-points) to 12 s (780 irreducible k-points) on 4 vCPUs (AMD EPYC), summing to 28 s.", "Together these used 37 vCPU-minutes."]}}